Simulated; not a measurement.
{"formula": "Pt2SnGe", "space_group": "Pmmn", "property": "relaxed structure and formation energy", "method": {"name": "r²SCAN", "program": "our DFT code", "known_error": "On alloys and other crystals with few anions or none in our tests, it missed measured formation enthalpies by 0.05 eV per atom and volumes by 1.5% on average. Its competing phases and elements may have used any of our builds. Put on one zero, their energies agreed within 0.13 meV per atom in nine of ten, but about one magnetic run in fifty ended in another state."}, "notes": ["A learned potential took the relaxation's first steps, and DFT finished it. No distortion of lower symmetry was looked for, except any that an order of spins or orbitals brings, so the crystal may be unstable against one.", "The values with spin–orbit coupling rest on a further run, with no atom moved. All the others leave it out. In our tests on six compounds, our DFT code and VASP differed by 0.01 eV per atom on average in the coupling's effect on the formation energy.", "The hull is built from a list of measured and predicted phases of these elements, in the same method. Most of those were relaxed by a learned potential and then loosely by DFT, which in a few left the potential's cell as it was.", "In our tests the cohesive energies of 22 transition metals missed by 0.4 eV per atom on average, and a compound carries its elements' errors in proportion.", "The states at the Fermi level are averaged over about 0.1 eV.", "The formation energy is relative to fcc Pt, grey Sn and diamond Ge.", "Our list of phases has no other structure of this formula, so none was compared.", "r²SCAN puts grey tin, the reference for Sn, about 0.1 eV per atom too far below white tin, the metal (against the real difference in Mehl et al., arXiv:2010.07168). So a metal's formation energy can be about 0.1 eV too high for each Sn atom, as our fit to measured intermetallics also finds, with a wide scatter. That changes its energy above the hull only where elemental Sn is a competing phase."], "values": {"formation_energy_eV_per_atom": -0.52, "energy_above_hull_meV_per_atom": 19, "cohesive_energy_eV_per_atom": 5.15, "band_gap_eV": 0.0, "states_at_fermi_level_per_eV_per_atom": 0.33, "unenhanced_sommerfeld_coefficient_mJ_per_K2_per_mol_of_atoms": 0.78, "density_g_per_cm3": 12.94, "volume_Å3_per_atom": 18.65, "magnetic_order": "none", "formation_energy_with_spin_orbit_eV_per_atom": -0.488, "band_gap_with_spin_orbit_eV": 0.0, "states_at_fermi_level_with_spin_orbit_per_eV_per_atom": 0.34, "dimensions_of_bonding": 3, "is_polar": false, "nearest_neighbours_Å": {"Pt–Ge": 2.56, "Pt–Sn": 2.75}, "neighbours": {"Pt": "3 Ge (1 at 2.56 and 2 at 2.60 Å), 2 Pt at 2.68 and 2.74 Å and 3 Sn (2 at 2.75 and 1 at 2.79 Å)", "Sn": "6 Pt (4 at 2.75 and 2 at 2.79 Å)", "Ge": "6 Pt (2 at 2.56 and 4 at 2.60 Å) [distorted trigonal prism]"}, "shortest_distances_of_other_pairs_Å": {"Sn–Ge": 3.55, "Sn–Sn": 3.56, "Ge–Ge": 3.57}, "lowest_mixture_of_other_formulas": [{"formula": "PtGe", "space_group": "Pnma", "share_of_atoms": 0.5, "formation_energy_eV_per_atom": -0.471, "structure_is_from": "the Materials Project"}, {"formula": "PtSn", "space_group": "P6_3/mmc", "share_of_atoms": 0.5, "formation_energy_eV_per_atom": -0.607, "structure_is_from": "the Materials Project"}], "energy_above_that_mixture_meV_per_atom": 19}, "structure": {"origin_choice": 2, "cell": {"a": 3.991, "b": 5.427, "c": 6.89}, "sites": [["Pt", "4e", 0.25, 0.0028, 0.2285], ["Sn", "2a", 0.25, 0.25, 0.583], ["Ge", "2b", 0.25, 0.75, 0.9148]], "relaxed_in": "r²SCAN", "before_relaxation": {"source": "a calculated one from the Alexandria database", "space_group": "P2_1/m", "cell": {"a": 4.053, "b": 5.47, "c": 6.919, "beta": 90.6}, "sites": [["Pt", "4f", 0.2491, 0.0025, 0.2277], ["Sn", "2e", 0.248, 0.25, 0.5843], ["Ge", "2e", 0.7463, 0.25, 0.088]]}}, "notes_on_the_results": {"notes": ["The crystal's relaxation began in space group P2_1/m with 8 atoms in the primitive cell, and ended within 0.03 Å of the higher symmetry of space group Pmmn.", "The relaxed crystal is itself among the listed phases, one from Alexandria.", "No lower state came from starting with parallel spins."]}, "run_times": {"relaxation_and_ground_state": ["The learned potential PET-MAD, first guess at the structure, which DFT may not use (8 atoms): 14 s on 4 vCPUs (AMD EPYC).", "Our DFT code, r²SCAN single point, 4 runs (8 atoms): from 6 s (210 k-points, light settings) to 27 s (210 k-points, spin-polarised, light settings) on 4 vCPUs, summing to 51 s.", "Our DFT code, r²SCAN relaxation, 2 runs (8 atoms): 15 s (240 k-points, 7 steps) and 26 s (576 k-points, 6 steps) on 16 vCPUs (Intel Xeon).", "Our DFT code, r²SCAN single point with band energies (8 atoms, 280 k-points, bands at 407 k-points): 15 s on 16 vCPUs (Intel Xeon).", "Our DFT code, r²SCAN single point with density of states (8 atoms, 144 k-points, 1,152-point k-mesh for the density of states): 9 s on 16 vCPUs (Intel Xeon).", "Our DFT code, r²SCAN+SOC single point with density of states (8 atoms, 144 k-points, 1,152-point k-mesh for the density of states): 34 s on 16 vCPUs (Intel Xeon).", "Together these used 31 vCPU-minutes."]}}